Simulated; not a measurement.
{"formula": "Tl2BeCl4", "space_group": "P2_1/m", "property": "spin–orbit splittings at the band edges", "method": {"name": "r²SCAN with spin–orbit coupling", "program": "dft", "known_error": "In our tests on 11 semiconductors with no atom heavier than tellurium, r²SCAN's split-off energies were typically 5% under the measured ones (in Carrier and Wei, arXiv:cond-mat/0403409), while its gaps are usually too narrow, and its spin splittings have had only one test against measurement (Sakano et al., arXiv:1205.3005)."}, "notes": ["The bands, and so the gap, were made self-consistent with spin–orbit coupling, with no atom moved.", "The crystal has an inversion, which with time reversal keeps every level twofold, so no band's spins are split.", "Coordinates of k are in the reciprocal axes of the conventional cell.", "The remaining notes are on the crystal's structure and ground state.", "Without spin–orbit coupling, the gap in r²SCAN+rVV10 of a halide of Tl or Pb is typically about 10% too narrow.", "With spin–orbit coupling a gap in r²SCAN+rVV10 is usually too narrow, so it needn't be nearer the real one than the gap without."], "values": {"r²SCAN_gap_without_the_coupling_eV": 4.08, "r²SCAN_gap_with_the_coupling_eV": 3.77, "valence_top_at": "zone-boundary point k = (0.5, 0, 0)", "conduction_bottom_at": "near k = (0.5, 0.35, 0)", "valence_spin_splitting_meV": 0, "valence_spin_splitting_coefficient_α_eV_Å": 0, "conduction_spin_splitting_meV": 0, "conduction_spin_splitting_coefficient_α_eV_Å": 0}, "structure": {"cell": {"a": 6.419, "b": 6.684, "c": 8.995, "beta": 110.03}, "sites": [["Tl", "2e", 0.1986, 0.25, 0.0279], ["Tl", "2e", 0.3299, 0.25, 0.5966], ["Be", "2e", 0.8245, 0.25, 0.2302], ["Cl", "2e", 0.5993, 0.25, 0.3417], ["Cl", "2e", 0.6694, 0.25, 0.9884], ["Cl", "4f", -0.0225, 0.5069, 0.7072]], "relaxed_in": "r²SCAN+rVV10", "starting_structure": "a calculated one from the Alexandria database"}, "ground_state": {"method": "r²SCAN+rVV10", "program": "dft", "energy_above_hull_meV_per_atom": 0, "magnetic_order": "none"}, "notes_on_the_results": {"notes": ["Without the coupling, neither edge is a threefold level that lies clear of the other bands, so no split-off energy is given."]}, "run_times": {"this_property": ["r²SCAN single point, 2 runs (14 atoms): 12 s (24 k-points) and 26 s (96 k-points) on 4 vCPUs (Intel Xeon).", "r²SCAN single point with band energies, 3 runs (14 atoms, 24 k-points): from 7 s (bands at 87 k-points) to 8 s (bands at 45 k-points) on 16 vCPUs, summing to 22 s.", "r²SCAN+SOC single point with band energies (14 atoms, 24 k-points, with a search for the band edges over many further k-points): 18 s on 16 vCPUs (AMD EPYC).", "Together these used 13 vCPU-minutes."]}}